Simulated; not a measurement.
{"formula": "BSb", "space_group": "F-43m", "property": "the gap and the moments in HISS, a hybrid with two range separations", "method": {"name": "a middle-range hybrid, starting from the crystal as relaxed in r²SCAN", "program": "dft", "run_in": "HISS", "in_general": "HISS has exact exchange only at middle range (Lucero et al., 2012). Spin–orbit coupling and zero-point motion are left out. Allowing for those, in our tests it usually beat HSE06 in main-group semiconductors above 1.5 eV (tetrahedral ones mostly within 0.3), copper and silver halides, and wide-gap ionic crystals, though there it stays too narrow. Narrower gaps were too wide, and transition-metal oxides' by up to 3 eV. The DFT code gives the levels and the moments, and our own scripts find the band edges among them.", "caveats": ["The authors of HISS fitted its three parameters partly to the band gaps of a small set of solids, and this crystal may have been among them."]}, "notes": ["The DFT code calculated the crystal as relaxed in r²SCAN, with no atom moved, in HISS, which has exact exchange only at middle range, on PBE: at most 36%, where two electrons are 0.8 Å apart, and none where they meet or are far apart."], "structure": {"cell": {"a": 5.248}, "sites": [["B", "4a", 0, 0, 0], ["Sb", "4c", 0.25, 0.25, 0.25]], "relaxed_in": "r²SCAN", "starting_structure": "a calculated one from the Materials Project"}, "values": {"band_gap_by_HISS_in_eV": 1.45, "excess_of_the_least_direct_gap_over_the_band_gap_by_HISS_in_eV": 2.5}, "notes_on_the_results": {"notes": ["Band gap (HISS): 1.45 eV, indirect, from Γ to X. The least direct gap is 3.94 eV, at Γ. r²SCAN's own gap is 0.86 eV, and its least direct gap is 2.85 eV."]}, "run_times": {"this_calculation": ["HISS single point with band energies, 2 runs (2 atoms, 432 k-points, bands at 1 k-point): 14 to 18 s each on 16 vCPUs (Intel Xeon)."]}}